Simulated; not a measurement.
{"series": "recombinative desorption, as the crystal changes (reaction: H* + H* → H₂(g); face: (001)-2×1; cover of the other sites: H; site: facing atoms of two dimer rows)", "what_changes": "the crystal", "about": "These values are gathered from the members' own records, and the series may have further members that aren't given here. A pair of members is compared in the methods that have both. The methods disagree on it if two put it in opposite orders, each by more than any stated margin, and it's otherwise too close to tell if one is within that margin. Signs are counted likewise. A percentage is null where the mean size is within the margin. Agreement between methods doesn't show that they're right.", "quantities": [{"quantity": "the barrier from the lowest earlier minimum on the surface to the saddle, in eV", "methods_and_checks": [{"for": ["Ge, at facing atoms of two dimer rows (Ge–H and Ge–H)"], "about": "Plane-wave PAW DFT on slabs in the DFT code, with no zero-point terms. A learned potential proposed the structures, r²SCAN+rVV10 converged them, and any other method is a single point on those. This sort of step missed our check against measurements. Against 6 measured barriers to the desorption of H₂ from Si, Ge and diamond, and of HCl and HBr from Ge, with zero-point terms added and the lowest of our mechanisms for each, r²SCAN+rVV10 was off by 0.33 eV on average (15% of their mean size), and too high in 4. On the same structures the error was 0.34 eV (15%) in HSE06-D3(BJ), 0.43 eV (19%) in rev-vdW-DF2, 0.49 eV (21%) in RPBE. Of 8 differences over 0.3 eV between those cases, r²SCAN+rVV10 had the right sign in 8, and was off by 0.63 eV (39%) on average. Most of the references rest on desorption peaks with an assumed prefactor, and are uncertain by about 15%. The largest misses, on diamond, are each for one mechanism. RPBE has no dispersion term, so can put a state that dispersion binds, as it does a large adsorbed molecule, far too high. The methods' agreement is therefore also counted without it. A value “on a cluster” is a hybrid's on the slab, corrected to the named method on a cluster that is cut from it, and so isn't independent of that hybrid's."}, {"for": ["Si, at facing atoms of two dimer rows (Si–H and Si–H)"], "about": "Plane-wave PAW DFT on slabs in the DFT code, with no zero-point terms. A learned potential proposed the structures, r²SCAN+rVV10 converged them, and any other method is a single point on those. This sort of step missed our check against measurements. Against 6 measured barriers to the desorption of H₂ from Si, Ge and diamond, and of HCl and HBr from Ge, with zero-point terms added and the lowest of our mechanisms for each, r²SCAN+rVV10 was off by 0.33 eV on average (15% of their mean size), and too high in 4. On the same structures the error was 0.34 eV (15%) in HSE06-D3(BJ), 0.43 eV (19%) in rev-vdW-DF2, 0.49 eV (21%) in RPBE. Of 8 differences over 0.3 eV between those cases, r²SCAN+rVV10 had the right sign in 8, and was off by 0.63 eV (39%) on average. Most of the references rest on desorption peaks with an assumed prefactor, and are uncertain by about 15%. The largest misses, on diamond, are each for one mechanism. RPBE has no dispersion term, so can put a state that dispersion binds, as it does a large adsorbed molecule, far too high. The methods' agreement is therefore also counted without it."}], "members": [{"member": "Ge, at facing atoms of two dimer rows (Ge–H and Ge–H)", "r²SCAN+rVV10": 2.13, "HSE06-D3(BJ)": 2.2, "rev-vdW-DF2": 1.7, "RPBE": 1.78, "ωB97M-V on a cluster": 2.73}, {"member": "Si, at facing atoms of two dimer rows (Si–H and Si–H)", "r²SCAN+rVV10": 2.63, "HSE06-D3(BJ)": 2.63, "rev-vdW-DF2": 2.35, "RPBE": 2.43}], "agreement": {"margin": 0.03, "all methods but RPBE and ωB97M-V on a cluster": {"on_each_member's_sign": {"agree": 2, "disagree": 0}, "on_each_pair's_order": {"agree": 1, "disagree": 0}}, "all methods": {"on_each_member's_sign": {"agree": 2, "disagree": 0}, "on_each_pair's_order": {"agree": 1, "disagree": 0}}, "HSE06-D3(BJ) against r²SCAN+rVV10": {"on_each_member's_sign": {"agree": 2, "disagree": 0}, "on_each_pair's_order": {"agree": 1, "disagree": 0}, "mean_difference": 0.035, "mean_absolute_difference_as_percent_of_the_mean_size": 1.5, "mean_absolute_difference_in_changes_between_members_as_percent_of_their_mean_size": 14.0}, "rev-vdW-DF2 against r²SCAN+rVV10": {"on_each_member's_sign": {"agree": 2, "disagree": 0}, "on_each_pair's_order": {"agree": 1, "disagree": 0}, "mean_difference": -0.355, "mean_absolute_difference_as_percent_of_the_mean_size": 14.9, "mean_absolute_difference_in_changes_between_members_as_percent_of_their_mean_size": 30.0}, "RPBE against r²SCAN+rVV10": {"on_each_member's_sign": {"agree": 2, "disagree": 0}, "on_each_pair's_order": {"agree": 1, "disagree": 0}, "mean_difference": -0.275, "mean_absolute_difference_as_percent_of_the_mean_size": 11.6, "mean_absolute_difference_in_changes_between_members_as_percent_of_their_mean_size": 30.0}}}, {"quantity": "the largest rise on the whole way from the reactants to the products, any desorption included, in eV", "methods_and_checks": [{"for": ["Ge, at facing atoms of two dimer rows (Ge–H and Ge–H)"], "about": "Plane-wave PAW DFT on slabs in the DFT code, with no zero-point terms. A learned potential proposed the structures, r²SCAN+rVV10 converged them, and any other method is a single point on those. This sort of step missed our check against measurements. Against 6 measured barriers to the desorption of H₂ from Si, Ge and diamond, and of HCl and HBr from Ge, with zero-point terms added and the lowest of our mechanisms for each, r²SCAN+rVV10 was off by 0.33 eV on average (15% of their mean size), and too high in 4. On the same structures the error was 0.34 eV (15%) in HSE06-D3(BJ), 0.43 eV (19%) in rev-vdW-DF2, 0.49 eV (21%) in RPBE. Of 8 differences over 0.3 eV between those cases, r²SCAN+rVV10 had the right sign in 8, and was off by 0.63 eV (39%) on average. Most of the references rest on desorption peaks with an assumed prefactor, and are uncertain by about 15%. The largest misses, on diamond, are each for one mechanism. RPBE has no dispersion term, so can put a state that dispersion binds, as it does a large adsorbed molecule, far too high. The methods' agreement is therefore also counted without it. A value “on a cluster” is a hybrid's on the slab, corrected to the named method on a cluster that is cut from it, and so isn't independent of that hybrid's."}, {"for": ["Si, at facing atoms of two dimer rows (Si–H and Si–H)"], "about": "Plane-wave PAW DFT on slabs in the DFT code, with no zero-point terms. A learned potential proposed the structures, r²SCAN+rVV10 converged them, and any other method is a single point on those. This sort of step missed our check against measurements. Against 6 measured barriers to the desorption of H₂ from Si, Ge and diamond, and of HCl and HBr from Ge, with zero-point terms added and the lowest of our mechanisms for each, r²SCAN+rVV10 was off by 0.33 eV on average (15% of their mean size), and too high in 4. On the same structures the error was 0.34 eV (15%) in HSE06-D3(BJ), 0.43 eV (19%) in rev-vdW-DF2, 0.49 eV (21%) in RPBE. Of 8 differences over 0.3 eV between those cases, r²SCAN+rVV10 had the right sign in 8, and was off by 0.63 eV (39%) on average. Most of the references rest on desorption peaks with an assumed prefactor, and are uncertain by about 15%. The largest misses, on diamond, are each for one mechanism. RPBE has no dispersion term, so can put a state that dispersion binds, as it does a large adsorbed molecule, far too high. The methods' agreement is therefore also counted without it."}], "members": [{"member": "Ge, at facing atoms of two dimer rows (Ge–H and Ge–H)", "r²SCAN+rVV10": 2.13, "HSE06-D3(BJ)": 2.2, "rev-vdW-DF2": 1.7, "RPBE": 1.78, "ωB97M-V on a cluster": 2.73}, {"member": "Si, at facing atoms of two dimer rows (Si–H and Si–H)", "r²SCAN+rVV10": 2.63, "HSE06-D3(BJ)": 2.63, "rev-vdW-DF2": 2.35, "RPBE": 2.43}], "agreement": {"margin": 0.03, "all methods but RPBE and ωB97M-V on a cluster": {"on_each_member's_sign": {"agree": 2, "disagree": 0}, "on_each_pair's_order": {"agree": 1, "disagree": 0}}, "all methods": {"on_each_member's_sign": {"agree": 2, "disagree": 0}, "on_each_pair's_order": {"agree": 1, "disagree": 0}}, "HSE06-D3(BJ) against r²SCAN+rVV10": {"on_each_member's_sign": {"agree": 2, "disagree": 0}, "on_each_pair's_order": {"agree": 1, "disagree": 0}, "mean_difference": 0.035, "mean_absolute_difference_as_percent_of_the_mean_size": 1.5, "mean_absolute_difference_in_changes_between_members_as_percent_of_their_mean_size": 14.0}, "rev-vdW-DF2 against r²SCAN+rVV10": {"on_each_member's_sign": {"agree": 2, "disagree": 0}, "on_each_pair's_order": {"agree": 1, "disagree": 0}, "mean_difference": -0.355, "mean_absolute_difference_as_percent_of_the_mean_size": 14.9, "mean_absolute_difference_in_changes_between_members_as_percent_of_their_mean_size": 30.0}, "RPBE against r²SCAN+rVV10": {"on_each_member's_sign": {"agree": 2, "disagree": 0}, "on_each_pair's_order": {"agree": 1, "disagree": 0}, "mean_difference": -0.275, "mean_absolute_difference_as_percent_of_the_mean_size": 11.6, "mean_absolute_difference_in_changes_between_members_as_percent_of_their_mean_size": 30.0}}}, {"quantity": "the reaction energy, in eV", "methods_and_checks": [{"for": ["Ge, at facing atoms of two dimer rows (Ge–H and Ge–H)"], "about": "Plane-wave PAW DFT on slabs in the DFT code, with no zero-point terms. A learned potential proposed the structures, r²SCAN+rVV10 converged them, and any other method is a single point on those. This sort of step missed our check against measurements. Against 6 measured barriers to the desorption of H₂ from Si, Ge and diamond, and of HCl and HBr from Ge, with zero-point terms added and the lowest of our mechanisms for each, r²SCAN+rVV10 was off by 0.33 eV on average (15% of their mean size), and too high in 4. On the same structures the error was 0.34 eV (15%) in HSE06-D3(BJ), 0.43 eV (19%) in rev-vdW-DF2, 0.49 eV (21%) in RPBE. Of 8 differences over 0.3 eV between those cases, r²SCAN+rVV10 had the right sign in 8, and was off by 0.63 eV (39%) on average. Most of the references rest on desorption peaks with an assumed prefactor, and are uncertain by about 15%. The largest misses, on diamond, are each for one mechanism. RPBE has no dispersion term, so can put a state that dispersion binds, as it does a large adsorbed molecule, far too high. The methods' agreement is therefore also counted without it. A value “on a cluster” is a hybrid's on the slab, corrected to the named method on a cluster that is cut from it, and so isn't independent of that hybrid's."}, {"for": ["Si, at facing atoms of two dimer rows (Si–H and Si–H)"], "about": "Plane-wave PAW DFT on slabs in the DFT code, with no zero-point terms. A learned potential proposed the structures, r²SCAN+rVV10 converged them, and any other method is a single point on those. This sort of step missed our check against measurements. Against 6 measured barriers to the desorption of H₂ from Si, Ge and diamond, and of HCl and HBr from Ge, with zero-point terms added and the lowest of our mechanisms for each, r²SCAN+rVV10 was off by 0.33 eV on average (15% of their mean size), and too high in 4. On the same structures the error was 0.34 eV (15%) in HSE06-D3(BJ), 0.43 eV (19%) in rev-vdW-DF2, 0.49 eV (21%) in RPBE. Of 8 differences over 0.3 eV between those cases, r²SCAN+rVV10 had the right sign in 8, and was off by 0.63 eV (39%) on average. Most of the references rest on desorption peaks with an assumed prefactor, and are uncertain by about 15%. The largest misses, on diamond, are each for one mechanism. RPBE has no dispersion term, so can put a state that dispersion binds, as it does a large adsorbed molecule, far too high. The methods' agreement is therefore also counted without it."}], "members": [{"member": "Ge, at facing atoms of two dimer rows (Ge–H and Ge–H)", "r²SCAN+rVV10": 1.68, "HSE06-D3(BJ)": 1.74, "rev-vdW-DF2": 1.46, "RPBE": 1.33}, {"member": "Si, at facing atoms of two dimer rows (Si–H and Si–H)", "r²SCAN+rVV10": 2.34, "HSE06-D3(BJ)": 2.36, "rev-vdW-DF2": 2.3, "RPBE": 2.14}], "agreement": {"margin": 0.03, "all methods but RPBE": {"on_each_member's_sign": {"agree": 2, "disagree": 0}, "on_each_pair's_order": {"agree": 1, "disagree": 0}}, "all methods": {"on_each_member's_sign": {"agree": 2, "disagree": 0}, "on_each_pair's_order": {"agree": 1, "disagree": 0}}, "HSE06-D3(BJ) against r²SCAN+rVV10": {"on_each_member's_sign": {"agree": 2, "disagree": 0}, "on_each_pair's_order": {"agree": 1, "disagree": 0}, "mean_difference": 0.04, "mean_absolute_difference_as_percent_of_the_mean_size": 2.0, "mean_absolute_difference_in_changes_between_members_as_percent_of_their_mean_size": 6.1}, "rev-vdW-DF2 against r²SCAN+rVV10": {"on_each_member's_sign": {"agree": 2, "disagree": 0}, "on_each_pair's_order": {"agree": 1, "disagree": 0}, "mean_difference": -0.13, "mean_absolute_difference_as_percent_of_the_mean_size": 6.5, "mean_absolute_difference_in_changes_between_members_as_percent_of_their_mean_size": 27.3}, "RPBE against r²SCAN+rVV10": {"on_each_member's_sign": {"agree": 2, "disagree": 0}, "on_each_pair's_order": {"agree": 1, "disagree": 0}, "mean_difference": -0.275, "mean_absolute_difference_as_percent_of_the_mean_size": 13.7, "mean_absolute_difference_in_changes_between_members_as_percent_of_their_mean_size": 22.7}}}]}